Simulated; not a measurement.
{"formula": "Sr3SbI3", "space_group": "Pm-3m", "property": "band gap", "method": {"name": "HSE06, without phonons or spin–orbit coupling, but for the values that name the coupling", "program": "dft", "known_error": "In our tests on 150 semiconductors to which it gave 1 to 4 eV, HSE06 missed the measured gap by 0.3 eV on average, and was up to about 1 eV too narrow in ionic ones."}, "notes": ["The change that spin–orbit coupling makes to the gap is from HSE06 made self-consistent with it.", "In our tests on 16 gaps under 4 eV, HSE06 with the coupling was 0.2 eV narrower than measured on average, and it can be 1 eV narrower in an ionic crystal."], "caution": "The crystal's structure or ground state is in some doubt; see the notes after the results.", "structure": {"cell": {"a": 6.637}, "sites": [["Sr", "3c", 0, 0.5, 0.5], ["Sb", "1b", 0.5, 0.5, 0.5], ["I", "3d", 0.5, 0, 0]], "relaxed_in": "r²SCAN+rVV10", "starting_structure": "a calculated one from the Open Quantum Materials Database"}, "values": {"band_gap_eV": 1.93, "gap_type": "direct", "valence_top_at": "Γ", "conduction_bottom_at": "Γ", "least_direct_gap_eV": 1.93, "band_gap_with_spin_orbit_eV": 1.74, "least_direct_gap_with_spin_orbit_eV": 1.74}, "ground_state": {"method": "r²SCAN+rVV10", "program": "dft", "energy_above_hull_meV_per_atom": 9, "band_gap_eV": 1.56, "band_gap_with_spin_orbit_eV": 1.39, "magnetic_order": "none"}, "notes_on_the_results": {"notes": ["The remaining notes are on the crystal's structure and ground state.", "The crystal lies 9 meV per atom above another structure of this formula, one from the Materials Project in space group I4_132."]}, "run_times": {"this_property": ["HSE06 single point, 2 runs (7 atoms): 9 s (32 k-points) and 10 s (3×3×3 k-mesh) on 16 vCPUs (Intel Xeon).", "HSE06+SOC single point (7 atoms, 3×3×3 k-mesh): 49 s on 16 vCPUs (Intel Xeon).", "Together these used 18 vCPU-minutes."]}}